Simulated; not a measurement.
{"formula": "Hf3Fe2Pd2As4", "space_group": "Pm", "property": "plasma frequency and Fermi velocity", "method": {"name": "r²SCAN", "program": "The DFT code and BoltzTraP2 26.3.1", "known_error": "In our tests on 28 metals, its plasma frequencies missed the measured ones by 13% in the median and were mostly too high, most of all in the magnets Fe and FeSn, at 1.7 and 2.6 times the measured."}, "notes": ["BoltzTraP2 interpolated the bands from 774 irreducible k-points. The sums over the Fermi surface are at 300 K, without spin–orbit coupling. The plasma frequency is Drude's, unscreened. All electrons are taken to have one mean free path λ, which isn't calculated. Correlations that make electrons heavier are left out.", "These are the figures of the magnetic order that is given, and can change much with that order.", "The remaining notes are on the crystal's structure and ground state.", "r²SCAN puts the magnetic metals Cr, Fe and Co too low in energy beside many of their compounds, so one that has been made can seem unstable, most of all where that element is among its competing phases.", "r²SCAN can give a metal moments that are too large, or that the real one lacks, and can choose the wrong order."], "caution": "Some of these results are doubtful; see the notes after them.", "values": {"plasma_frequency_eV": 1.31, "rms_fermi_velocity_1e5_m_per_s": 2.82, "resistivity_times_mean_free_path_1e-16_ohm_m2": 84.8, "lowest_plasma_frequency_eV": 0.84, "highest_plasma_frequency_eV": 1.57, "resistivity_times_mean_free_path_along_best_axis_1e-16_ohm_m2": 59.7, "resistivity_times_mean_free_path_along_worst_axis_1e-16_ohm_m2": 184, "spin_polarisation_of_current_percent": -27}, "structure": {"cell": {"a": 6.562, "b": 3.822, "c": 7.572, "beta": 88.61}, "sites": [["Hf", "1a", 0, 0, 0], ["Hf", "1a", 0.494, 0, 0.8637], ["Hf", "1b", 0.5859, 0.5, 0.4977], ["Fe", "1a", 0.4369, 0, 0.22], ["Fe", "1b", 0.6545, 0.5, 0.1349], ["Pd", "1a", 0.9008, 0, 0.6182], ["Pd", "1b", 0.202, 0.5, 0.7435], ["As", "1a", 0.2936, 0, 0.5287], ["As", "1a", 0.8076, 0, 0.3027], ["As", "1b", 0.2744, 0.5, 0.082], ["As", "1b", 0.7853, 0.5, 0.8241]], "relaxed_in": "r²SCAN", "starting_structure": "a calculated one from the Open Quantum Materials Database"}, "ground_state": {"method": "r²SCAN", "program": "dft", "energy_above_hull_meV_per_atom": 40, "magnetic_order": "ferromagnetic"}, "notes_on_the_results": {"notes": ["The plasma frequency is 1.57 eV at 13° from [10−1], 1.41 along b and 0.84 at 21° from [101], with a root mean square of 1.31.", "The resistivity times λ is 59.7 × 10⁻¹⁶ Ω m² at 12° from [10−1], 75.8 along b and 184 at 21° from [101], with a harmonic mean of 84.8.", "The mean plasma frequency is 0.79 eV for the majority spin and 1.05 eV for the minority spin, which add in squares. In these sums the two spins have 0.04 and 0.11 states per eV and atom, with root-mean-square velocities of 3.30 and 2.63 × 10⁵ m/s. With one relaxation time, the current's spin polarisation is 27%, in favour of the minority spin.", "In this method it has few carriers, whose number rests on a slight overlap of the bands, so these figures are only rough."]}, "run_times": {"this_property": ["r²SCAN single point with band energies, 6 runs (11 atoms, 480 k-points, spin-polarised): from 52 s (bands at 110 k-points) to 1.7 min (bands at 299 k-points) on 16 vCPUs (AMD EPYC), summing to 8.4 min.", "BoltzTraP2, band interpolation and Boltzmann transport, 3 runs (11 atoms): from 4 s (8 bands, 110 irreducible k-points) to 6 s (9 bands, 774 irreducible k-points) on 4 vCPUs (AMD EPYC), summing to 14 s.", "Together these used 2.3 vCPU-hours."]}}